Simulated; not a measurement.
{"formula": "CaVF6", "space_group": "P-1", "property": "electric field gradients and quadrupole couplings", "method": {"name": "r²SCAN+U (U = 1 eV on V)", "program": "dft", "known_error": "In our tests on 74 crystals, none a known magnet or with a U, 83 quadrupole couplings lay typically 10% from the measured ones, but small ones can be far off, and in four salts with nearly degenerate d orbitals Fe's Mössbauer splittings were mostly 1.6 to 3 times too large."}, "notes": ["The gradients are for atoms at rest. Vzz is the tensor's principal value of largest size. A coupling is the size of eQVzz/h, for the isotope's tabulated quadrupole moment Q (Stone, IAEA, INDC(NDS)-0833, 2021). A site's number counts its element's sites in the structure's order.", "The gradients are those of the magnetic state, whose order, uneven filling of the orbitals or slight distortion can give a site a gradient or an asymmetry that the structure's symmetry forbids. Where it makes a site's atoms differ, the largest is given. An NQR line leaves out the hyperfine field of that order, which would split it.", "The remaining notes are on the crystal's structure and ground state.", "The crystal's structure is within 0.1 Å of space group R-3.", "In our tests on five chlorides and bromides, the gap in r²SCAN with a U was up to 1.5 eV too narrow. We have tested no fluoride, whose gap may be several eV too narrow.", "r²SCAN+U can choose the wrong magnetic order, or give one to a crystal that really has none.", "A U can give moments to a compound with one d electron that really has none, as it does the metal SrVO₃, and VO₂, whose ions really pair.", "With a U, an order of the d orbitals can distort a crystal far more than it really does."], "caution": "The crystal's structure or ground state is in some doubt; see the notes after the results.", "values": {"sites": {"Ca": {"Vzz_1e21_V_per_m2": -0.93, "asymmetry": 0.23, "isotope": "43Ca", "quadrupole_coupling_size_MHz": 0.92, "highest_NQR_line_MHz": 0.196}, "V": {"Vzz_1e21_V_per_m2": 11.4, "asymmetry": 0.09, "Vzz_axis": "at 43° to its shortest bond (to F)", "isotope": "51V", "quadrupole_coupling_size_MHz": 14.3, "highest_NQR_line_MHz": 3.06}, "F1": {"Vzz_1e21_V_per_m2": 7.86, "asymmetry": 0.26}, "F2": {"Vzz_1e21_V_per_m2": 8.34, "asymmetry": 0.43}, "F3": {"Vzz_1e21_V_per_m2": 7.88, "asymmetry": 0.31}}}, "structure": {"cell": {"a": 5.362, "b": 5.362, "c": 5.699, "alpha": 62.13, "beta": 62.45, "gamma": 60.53}, "sites": [["Ca", "1a", 0, 0, 0], ["V", "1h", 0.5, 0.5, 0.5], ["F", "2i", 0.1669, 0.3909, 0.7204], ["F", "2i", 0.2789, 0.8379, 0.2733], ["F", "2i", 0.3843, 0.7168, 0.7278]], "relaxed_in": "r²SCAN+U (U = 1 eV on V)", "starting_structure": "a calculated one from the Materials Project"}, "ground_state": {"method": "r²SCAN+U", "program": "dft", "energy_above_hull_meV_per_atom": 0, "magnetic_order": "ferromagnetic", "kind_of_order_is_decided_in_this_method": false}, "notes_on_the_results": {"notes": ["By Löwdin's projections, V's d orbitals hold 2.89 electrons, and dxy + dx²−y² − (dxz + dyz)/2 − dz² is +0.68, with z along the axis of Vzz. These counts move charge from anions to cations, so they compare only between sites with like neighbours, and to about 0.03 electron. A positive imbalance makes Vzz more positive, but uneven p orbitals, which aren't counted, often outweigh it.", "The remaining notes are on the crystal's structure and ground state.", "The crystal's relaxation began in space group R-3 with 8 atoms in the primitive cell, and didn't keep that symmetry.", "The magnetic order is undecided, since the lowest states are too close to rank with confidence.", "The gap depends on the order: in r²SCAN+U and on the same k-points, another state, with opposed spins and no net moment, has a gap that is 0.07 eV wider.", "The electrons with a U may settle in several states, and this is the lowest that a search found in this cell."]}, "run_times": {"this_property": ["r²SCAN+U single point with electric field gradients (8 atoms, 392 k-points, spin-polarised): 21 s on 16 vCPUs (AMD EPYC).", "r²SCAN+U single point (8 atoms, 392 k-points, spin-polarised): 26 s on 16 vCPUs (AMD EPYC).", "Together these used 13 vCPU-minutes."]}}